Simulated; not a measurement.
{"formula": "MgVB4", "space_group": "Immm", "property": "electric field gradients and quadrupole couplings", "method": {"name": "r²SCAN", "program": "dft", "known_error": "In our tests on 74 crystals, none a known magnet or with a U, 83 quadrupole couplings lay typically 10% from the measured ones, but small ones can be far off, and in four salts with nearly degenerate d orbitals Fe's Mössbauer splittings were mostly 1.6 to 3 times too large."}, "notes": ["The gradients are for atoms at rest. Vzz is the tensor's principal value of largest size. A coupling is the size of eQVzz/h, for the isotope's tabulated quadrupole moment Q (Stone, IAEA, INDC(NDS)-0833, 2021).", "The gradients are those of the magnetic state, whose order, uneven filling of the orbitals or slight distortion can give a site a gradient or an asymmetry that the structure's symmetry forbids. Where it makes a site's atoms differ, the largest is given. An NQR line leaves out the hyperfine field of that order, which would split it.", "The remaining notes are on the crystal's structure and ground state.", "r²SCAN can give a metal moments that are too large, or that the real one lacks, and can choose the wrong order."], "caution": "Some of these results are doubtful; see the notes after them.", "values": {"sites": {"Mg": {"Vzz_1e21_V_per_m2": 0.37, "asymmetry": 0.18, "isotope": "25Mg", "quadrupole_coupling_size_MHz": 1.76, "highest_NQR_line_MHz": 0.525}, "V": {"Vzz_1e21_V_per_m2": 0.82, "asymmetry": 0.24, "isotope": "51V", "quadrupole_coupling_size_MHz": 1.03, "highest_NQR_line_MHz": 0.219}, "B": {"Vzz_1e21_V_per_m2": 1.11, "asymmetry": 0.4, "Vzz_axis": "at 84° to its shortest bond (to B)", "isotope": "11B", "quadrupole_coupling_size_MHz": 1.09, "highest_NQR_line_MHz": 0.558}}}, "structure": {"cell": {"a": 2.999, "b": 5.233, "c": 6.58}, "sites": [["Mg", "2a", 0, 0, 0], ["V", "2c", 0.5, 0.5, 0], ["B", "8l", 0, 0.3358, 0.2477]], "relaxed_in": "r²SCAN", "starting_structure": "a calculated one from the Open Quantum Materials Database"}, "ground_state": {"method": "r²SCAN", "program": "dft", "energy_above_hull_meV_per_atom": 41, "magnetic_order": "antiferromagnetic"}, "notes_on_the_results": {"notes": ["By Löwdin's projections, B's p orbital along the axis of Vzz holds 0.94 electrons, and the two across it 0.94 each on average. These counts move charge from anions to cations, so they compare only between sites with like neighbours, and to about 0.03 electron. In our tests an imbalance of under 0.2 electron followed the gradient poorly.", "At Mg and V, a coarser mesh of k-points may change the gradient by up to a quarter, or by 0.04 × 10²¹ V/m² where it is small.", "The remaining notes are on the crystal's structure and ground state.", "Another structure of this formula, one from OQMD in space group P6/mmm, lies 26 meV per atom below the crystal."]}, "run_times": {"this_property": ["r²SCAN single point with electric field gradients, 2 runs (24 atoms, spin-polarised): 41 s (420 k-points) and 63 s (882 k-points) on 16 vCPUs.", "r²SCAN single point (24 atoms, 576 k-points, spin-polarised): 90 s on 16 vCPUs (Intel Xeon).", "Together these used 52 vCPU-minutes."]}}